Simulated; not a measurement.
{"film": "amorphous In–Ga–Zn oxide (In:Ga:Zn = 2:1:1)", "defect": "an added H₂ molecule", "series": "H₂ molecules in amorphous In–Ga–Zn oxide (In:Ga:Zn = 2:1:1), from site to site", "method": "Plane-wave PAW DFT in our DFT code, at the one k-point (¼, ¼, ¼) and at the film's own fixed lattice. r²SCAN found the structures, with the middle of a smooth cutoff at 330 eV in the searches and then at 540 eV. HSE06, DD-PBE0 and HISS are single points at those structures, at 510 eV. DD-PBE0 has 1/ε∞ = 0.267 of exact exchange, by the film's calculated ε∞, and HISS is a double range-separated hybrid. An even number of electrons was relaxed without spin, and then tested for a lower magnetic state in r²SCAN, but in the hybrids only at saddles with a narrow gap. \"HSE06, relaxed\" is no single point, but has each structure converged again in HSE06. At each charge DFT relaxed starting structures about the site, and for a full shell that stayed there a learned potential proposed more. The lowest form at the site was taken, which needn't be the lowest in the cell. Where hops were searched, it then settled, step by step, into any lower minimum that it reaches with its electrons kept, either over less than 0.2 eV or, if that minimum is no hop away, by a way no higher than its lowest hop. Values are for the settled form unless they say otherwise. Only intact H₂ was searched, and a split pair may lie lower. Its turning is treated as a harmonic vibration, which is crude in a wide void. A formation energy has the Fermi level at the conduction edge, counts O from ½O₂ and H from ½H₂ at rest, and has Kumagai and Oba's correction for a charge's images. A level (q/q′) is the Fermi level at which those charges tie. Levels are counted from the same method's conduction edge in the perfect cell, with its atoms at rest, so a negative one is in the gap and a positive one in the band. That edge is at Γ, from a 2×2×2 mesh. Electrons that spread over more than a quarter of the atoms are the band's, and give no value. Atoms' shares and charges, lengths and harmonic wavenumbers are r²SCAN's. A free energy adds the ideal gas and three modes for each atom that comes or goes, and no other change in the film's vibrations or edges. To see whether the glass itself had relaxed, each full shell's form was undone, with any missing O put back in the best of up to 25 holes. A form one hop away wasn't, and may include such a gain. It's the end of one of the lowest few hops, and others may end lower. In, Ga and Zn count as bonded to O within 2.65, 2.35 and 2.5 Å, and to H within 2.45, 2.2 and 2.25. A bond to O is broken or made if it passes that by 0.15 Å on both sides. Coordinates are in Å from the O, the vacant site, the H or the middle of two H.", "film's_making": "The film is modelled by 8 cubic, periodic and stoichiometric cells of 171 atoms, with no surface and no hydrogen of their own. A learned potential cooled each from a melt, at 10 K/ps from 1,900 to 700 K, at no pressure. r²SCAN relaxed the cells to zero pressure, though a cube keeps a shear stress of about 1 GPa, and aged them: it put a vacancy (neutral, and +2) or a proton at each O, or a hydride beside each metal atom, relaxed, undid that and relaxed again, and kept any form that was over 0.04 eV lower with no O–O or metal–metal bond. A wider search can still find lower ones. A sputtered or ALD film isn't made so, and its structure may differ.", "known_errors": "At 34 sites r²SCAN's search was repeated with twice the effort and another seed. Of their 60 forms, 49 kept their energy within 0.05 eV. Seven came out lower, by up to 0.4 eV (about 30% of r²SCAN's gap), and four higher, by up to 0.75. Forms in five compositions were relaxed again in cells eight times as large, in r²SCAN at the lower cutoff and with no new search. Some bare vacancies then gave their electrons to the band, and fell by 0.4 to 1.5 eV (30% of r²SCAN's gap or more), so the small cell can hold forms that a film wouldn't. They were all three neutral ones whose filled level lay within 0.3 eV of the conduction edge, three of 13 from there to 0.7, and seven of nine at +1 within 0.6, but none of 13 deeper forms. With electrons kept at the defect, 39 levels moved by 0.05 eV (root mean square; 4% of that gap), and 81 formation energies by 0.06, but 20 others, in which more than five atoms move over 0.5 Å, by 0.18 (15%). At the same structures, 16 r²SCAN levels differed in VASP by 0.04 eV, and 40 formation energies by 0.07 (root mean squares; 3 and 5% of the gap). From each method's conduction edge, 29 levels lay on average 0.57 eV higher in r²SCAN than in the RPA with G₀W₀'s edge, and 0.40 higher in HSE06 (19 and 14% of G₀W₀'s gap). DD-PBE0's and HISS's differed from the RPA's by 2 and 5% of it (root mean squares), though their gaps are 17% wider.", "lab_check": "We found no measured energy of H₂ in such a film, so that is unchecked. In crystalline ZnO, r²SCAN's harmonic H–H stretch was 1.4% under the one that measured lines imply.", "cell": {"atoms": "In36 Ga18 Zn18 O99", "side_Å": 13.01, "film's_density_g/cm³": 6.1}, "site": "cell 2, site 105, an O that was chosen beside its cell's widest void", "cell's_gap_eV": {"r²SCAN": 1.25, "HSE06": 2.3, "DD-PBE0": 3.16, "HISS": 3.23, "HSE06, relaxed": 2.42}, "charges": [{"charge": "0", "starting_structures": "33, of which 6 went to another place or bonding", "hydrogen_is": "H₂", "hydrogen": [{"nearest_O_Å": 2.3, "other_H_Å": 0.744, "Bader_charge_e": -0.06}, {"nearest_O_Å": 2.361, "other_H_Å": 0.744, "Bader_charge_e": 0.04}], "from_the_chosen_site_Å": 2.69, "film's_change": {"furthest_move": "O by 0.24 Å"}, "atoms_within_3.5_Å_xyz": "H -0.17 -0.27 0.19; H 0.17 0.27 -0.19; O 0.05 -2.54 0.50; O 2.45 0.62 -0.69; O -0.71 2.55 -0.05; In -1.68 1.38 1.56; O -0.13 0.77 -2.58; O -0.47 0.19 2.72; Ga 1.36 -1.89 1.57; Ga -1.71 -2.39 0.09; O -2.97 0.48 0.19; O -1.90 -1.72 -1.65; Ga -1.13 2.15 -1.85; O 2.20 -0.39 2.17; Ga 2.88 0.95 1.04; Zn 1.75 1.29 -2.43; In -0.26 -1.34 -3.07; O 1.59 -2.15 -2.24", "H's_wavenumbers_cm⁻¹": [4345, 570, 470, 382, 322, 239], "formation_energy_eV": {"r²SCAN": 0.29, "HSE06": 0.42, "DD-PBE0": 0.4, "HISS": 0.36, "HSE06, relaxed": 0.42}, "to_add_for_a_free_energy_eV": {"for its H, against 0.05 bar of H₂": {"100 °C": 0.59, "250 °C": 0.79, "400 °C": 0.99}}}], "note_on_the_runs": "A run of rough relaxations has up to four, with the time of all and the steps of the longest.", "run_times": ["rough r²SCAN relaxations of a search, in our DFT code, 11 runs (171 to 173 atoms): 37 to 664 s each on 8 vCPUs (AMD EPYC, Intel Xeon).", "relaxations with a learned potential, and not DFT (173 atoms): 7 s on one shared H100.", "r²SCAN relaxation and single point, in our DFT code, 2 runs (171 to 173 atoms): 211 to 267 s each on 8 vCPUs (AMD EPYC).", "single points in HSE06, DD-PBE0, HISS, with the search for lower states, in our DFT code (173 atoms): 39 s on one H200.", "HSE06 relaxation and single point, in our DFT code, 2 runs (171 to 173 atoms): 21 to 24 s each on one H200.", "r²SCAN force constants by finite differences, in our DFT code (173 atoms): 413 s on 8 vCPUs (AMD EPYC).", "the molecule H₂ in each method, in our DFT code (2 atoms): 179 s on 8 vCPUs (AMD EPYC).", "single points in HSE06, DD-PBE0, HISS, with the search for lower states, in our DFT code (171 atoms): 49 s on one H100.", "single points in r²SCAN, HSE06, DD-PBE0, HISS, with the search for lower states, in our DFT code (171 atoms): 126 s on one H200.", "single points in HSE06, with the search for lower states, in our DFT code (171 atoms): 46 s on one H200."]}